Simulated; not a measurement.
{"formula": "PdAu3", "space_group": "Pm-3m", "property": "relaxed structure and ground state", "method": {"name": "r²SCAN+D4", "program": "dft", "in_general": "The crystal is relaxed with density functional theory in a plane-wave PAW code, using r²SCAN+D4, with spin. That is r²SCAN, a meta-GGA functional, with the D4 correction for dispersion forces. DFT starts from a learned potential's guess (PET-MAD or PET-OMat) where that lies near the starting structure, and from the starting structure too where the guess goes far. A few collinear magnetic orders are tried wherever a moment survives, and the relaxation keeps the starting symmetry unless such an order lowers it. All this is at 0 K, for perfectly ordered crystals, without zero-point energy, spin–orbit coupling or a Hubbard U. D4 adds an attraction between pairs of atoms, whose strength goes by their elements, their numbers of neighbours and their estimated charges, and a term for triples. For many elements the pairs' strength can change abruptly with the number of neighbours, which put steps of up to 40 meV per atom in the energies of their measured crystals as we scaled the cells. Such steps turned up with Be, Na, Mg, K, Ca, Cr, Mn, Fe, Co, Ni, Rb, Sr, Tc, Ru, Pd, In, Sn, Cs, Ba, Eu, Re, Os, Tl and Pb, though seldom with some of them. Smaller ones, of up to about 7 meV per atom, also turned up with some of the other elements, most often Mo and W.", "caveats": ["It usually exists as a random alloy. This is an ordered model of it, of the Cu₃Au type."]}, "notes": ["The dispersion term of r²SCAN+D4 can change abruptly with an atom's number of neighbours. As we scaled measured crystals' cells, this put steps of up to 23 meV per atom in the energies of some with Pd. We didn't check this crystal or its elements' references for such a step. One could make its cell and energy wrong."], "values": {"volume_Å3_per_atom": 16.63, "density_g_per_cm3": 17.4, "formation_energy_eV_per_atom": -0.093, "band_gap_eV": 0.0, "magnetic_order": "none"}, "structure": {"cell": {"a": 4.052}, "sites": [["Pd", "1a", 0, 0, 0], ["Au", "3c", 0, 0.5, 0.5]], "relaxed_in": "r²SCAN+D4", "starting_structure": "a calculated one from the Materials Project", "before_relaxation": {"space_group": "Pm-3m", "cell": {"a": 4.071}, "sites": [["Pd", "1a", 0, 0, 0], ["Au", "3c", 0, 0.5, 0.5]]}}, "notes_on_the_results": {"notes": ["Relaxed PdAu₃: space group Pm-3m, 4 atoms in the primitive cell, 16.63 Å³ per atom, 17.40 g/cm³", "Neighbours: Pd has 12 Au at 2.87 Å [cuboctahedron]. Au has 4 Pd at 2.87 Å and 8 Au at 2.87 Å [cuboctahedron].", "Formation energy: −0.093 eV per atom, from fcc Pd (space group Fm-3m, ferromagnetic in r²SCAN+D4, unlike the real metal; the moments lower it by about 10 meV per atom) and fcc Au (space group Fm-3m).", "Magnetism: no moments. No lower state came from starting with parallel spins.", "Band gap (r²SCAN+D4): none, so it is a metal. The density of states at the Fermi level, averaged over about 0.1 eV, is 0.32 per eV per atom."]}, "run_times": {"this_calculation": ["The learned potential PET-MAD, first guess at the structure, which DFT may not use (4 atoms): 17 s on 4 vCPUs (AMD EPYC).", "r²SCAN+D4 single point, 4 runs (4 atoms): from 3 s (128 k-points, spin-polarised) to 5 s (500 k-points, spin-polarised, light settings) on 4 vCPUs, summing to 15 s.", "r²SCAN+D4 relaxation, 2 runs (4 atoms): 4 s (9×9×9 k-mesh, 5 steps) and 9 s (3,456 k-points, 6 steps) on 4 vCPUs (AMD EPYC).", "r²SCAN+D4 single point with band energies (4 atoms, 686 k-points, bands at 140 k-points): 5 s on 4 vCPUs (AMD EPYC).", "Together these used 3.3 vCPU-minutes."]}}